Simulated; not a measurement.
{"formula": "WFe2Pt3", "space_group": "P4/mmm", "property": "relaxed structure and formation energy", "method": {"name": "r²SCAN", "program": "our DFT code", "known_error": "On magnetic metals in our tests, it missed measured formation enthalpies by 0.08 eV per atom and volumes by 2% on average. Its competing phases and elements may have used any of our builds. Put on one zero, their energies agreed within 0.13 meV per atom in nine of ten, but about one magnetic run in fifty ended in another state."}, "notes": ["A learned potential took the relaxation's first steps, and DFT finished it. No distortion of lower symmetry was looked for, except any that an order of spins or orbitals brings, so the crystal may be unstable against one.", "The values with spin–orbit coupling rest on a further run, with no atom moved and the spins started along c. All the others leave it out. In our tests on six compounds, our DFT code and VASP differed by 0.01 eV per atom on average in the coupling's effect on the formation energy.", "The hull is built from a list of measured and predicted phases of these elements, in the same method. Most of those were relaxed by a learned potential and then loosely by DFT, which in a few left the potential's cell as it was.", "In our tests the cohesive energies of 22 transition metals missed by 0.4 eV per atom on average, and a compound carries its elements' errors in proportion.", "The states at the Fermi level are averaged over about 0.1 eV.", "A label such as Pt1 counts that element's sites, in the structure's order.", "The formation energy is relative to bcc W, ferromagnetic bcc Fe and fcc Pt.", "Our list of phases has no other structure of this formula, so none was compared.", "r²SCAN puts the magnetic metals Cr, Fe and Co too low in energy beside many of their compounds, so one that has been made can seem unstable, most of all where that element is among its competing phases. In our tests, the formation energies of CoSb, Co₂P, Zr₂Co, HfCo₂, FeGe, FeSi and Cr₃Si lay about 0.1 to 0.2 eV per atom above measured ones, but those of Pt's alloys with Cr or Fe (CrPt₃, FePt, FePt₃ and Fe₃Pt) lay about as far below.", "r²SCAN can give a metal moments that are too large, or that the real one lacks, and can choose the wrong order."], "values": {"formation_energy_eV_per_atom": -0.297, "energy_above_hull_meV_per_atom": 17, "cohesive_energy_eV_per_atom": 6.02, "band_gap_eV": 0.0, "states_at_fermi_level_per_eV_per_atom": 0.47, "unenhanced_sommerfeld_coefficient_mJ_per_K2_per_mol_of_atoms": 1.1, "density_g_per_cm3": 16.98, "volume_Å3_per_atom": 14.36, "magnetic_order": "antiferromagnetic", "kind_of_order_is_decided_in_this_method": true, "net_moment_μB_per_formula_unit": 0.0, "formation_energy_with_spin_orbit_eV_per_atom": -0.282, "band_gap_with_spin_orbit_eV": 0.0, "states_at_fermi_level_with_spin_orbit_per_eV_per_atom": 0.47, "dimensions_of_bonding": 3, "is_polar": false, "nearest_neighbours_Å": {"Fe–Pt": 2.68, "W–W": 2.73}, "neighbours": {"W": "4 W at 2.73 Å and 8 Pt at 2.78 Å [cuboctahedron]", "Fe": "8 Pt (4 at 2.68 and 4 at 2.72 Å) and 4 Fe at 2.73 Å [cuboctahedron]", "Pt1": "8 Fe at 2.68 Å and 4 Pt at 2.73 Å [cuboctahedron]", "Pt2": "4 Fe at 2.72 Å, 4 Pt at 2.73 Å and 4 W at 2.78 Å [cuboctahedron]"}, "shortest_distances_of_other_pairs_Å": {"W–Fe": 3.91}, "lowest_mixture_of_other_formulas": [{"formula": "FePt", "space_group": "P4/mmm", "share_of_atoms": 0.667, "formation_energy_eV_per_atom": -0.341, "structure_is_from": "the Materials Project"}, {"formula": "WPt2", "space_group": "Immm", "share_of_atoms": 0.25, "formation_energy_eV_per_atom": -0.348, "structure_is_from": "the Materials Project"}, {"formula": "W", "share_of_atoms": 0.083}], "energy_above_that_mixture_meV_per_atom": 17}, "structure": {"cell": {"a": 2.734, "c": 11.526}, "sites": [["W", "1a", 0, 0, 0], ["Fe", "2g", 0, 0, 0.3392], ["Pt", "1d", 0.5, 0.5, 0.5], ["Pt", "2h", 0.5, 0.5, 0.1733]], "relaxed_in": "r²SCAN", "before_relaxation": {"source": "a calculated one from the Alexandria database", "space_group": "P4/mmm", "cell": {"a": 2.756, "c": 11.547}, "sites": [["W", "1a", 0, 0, 0], ["Fe", "2g", 0, 0, 0.3393], ["Pt", "1d", 0.5, 0.5, 0.5], ["Pt", "2h", 0.5, 0.5, 0.1732]]}}, "run_times": {"relaxation_and_ground_state": ["The learned potential PET-OMat, first guess at the structure, which DFT may not use (6 atoms): 9 s on 4 vCPUs (AMD EPYC).", "Our DFT code, r²SCAN single point, 11 runs: from 9 s (6 atoms, 512 k-points, light settings) to 35 s (12 atoms, 256 k-points, spin-polarised, light settings) on 4 vCPUs (AMD EPYC), summing to 3.9 min.", "Our DFT code, r²SCAN single point, 7 runs (spin-polarised): from 11 s (12 atoms, 256 k-points, light settings) to 25 s (24 atoms, 128 k-points, light settings) on 16 vCPUs (AMD EPYC), summing to 1.9 min.", "Our DFT code, r²SCAN relaxation, 5 runs (spin-polarised): from 10 s (6 atoms, 484 k-points, 5 steps) to 24 s (12 atoms, 224 k-points, 4 steps) on 16 vCPUs (AMD EPYC), summing to 83 s.", "Our DFT code, r²SCAN single point, 2 runs (12 atoms, 256 k-points, spin-polarised, light settings): 46 to 48 s each on 4 vCPUs (AMD EPYC).", "Our DFT code, r²SCAN single point with band energies (12 atoms, 648 k-points, bands at 147 k-points, spin-polarised): 35 s on 16 vCPUs (AMD EPYC).", "Our DFT code, r²SCAN single point with density of states (12 atoms, 162 k-points, 1,296-point k-mesh for the density of states, spin-polarised): 18 s on 16 vCPUs (AMD EPYC).", "Our DFT code, r²SCAN+SOC single point with density of states (12 atoms, 162 k-points, 1,296-point k-mesh for the density of states): 59 s on 16 vCPUs (AMD EPYC).", "Together these used 1.7 vCPU-hours."]}}